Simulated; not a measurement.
{"formula": "Fe2Pd8Sn", "space_group": "C2/m", "property": "plasma frequency and Fermi velocity", "method": {"name": "r²SCAN", "program": "The DFT code and BoltzTraP2 26.3.1", "known_error": "In our tests on 28 metals, its plasma frequencies missed the measured ones by 13% in the median and were mostly too high, most of all in the magnets Fe and FeSn, at 1.7 and 2.6 times the measured."}, "notes": ["BoltzTraP2 interpolated the bands from 2740 irreducible k-points. The sums over the Fermi surface are at 300 K, without spin–orbit coupling. The plasma frequency is Drude's, unscreened. All electrons are taken to have one mean free path λ, which isn't calculated. Correlations that make electrons heavier are left out.", "These are the figures of the magnetic order that is given, and can change much with that order.", "The remaining notes are on the crystal's structure and ground state.", "r²SCAN puts the magnetic metals Cr, Fe and Co too low in energy beside many of their compounds, so one that has been made can seem unstable, most of all where that element is among its competing phases.", "r²SCAN can give a metal moments that are too large, or that the real one lacks, and can choose the wrong order."], "structure": {"cell": {"a": 13.865, "b": 4.007, "c": 6.189, "beta": 106.39}, "sites": [["Fe", "4i", 0.2781, 0, 0.3486], ["Pd", "4i", 0.101, 0, 0.4672], ["Pd", "4i", 0.1813, 0, 0.9229], ["Pd", "4i", 0.3483, 0, 0.7847], ["Pd", "4i", 0.4557, 0, 0.2683], ["Sn", "2a", 0, 0, 0]], "relaxed_in": "r²SCAN", "starting_structure": "a calculated one from the Alexandria database"}, "values": {"plasma_frequency_eV": 4.05, "rms_fermi_velocity_1e5_m_per_s": 4.33, "resistivity_times_mean_free_path_1e-16_ohm_m2": 15.9, "lowest_plasma_frequency_eV": 3.85, "highest_plasma_frequency_eV": 4.42, "resistivity_times_mean_free_path_along_best_axis_1e-16_ohm_m2": 15.2, "resistivity_times_mean_free_path_along_worst_axis_1e-16_ohm_m2": 17.5, "spin_polarisation_of_current_percent": 49}, "ground_state": {"method": "r²SCAN", "program": "dft", "energy_above_hull_meV_per_atom": 24, "magnetic_order": "ferromagnetic"}, "notes_on_the_results": {"notes": ["The plasma frequency is 4.42 eV at 20° from a, 3.86 along b and 3.85 at 20° from the normal to the ab plane, with a root mean square of 4.05.", "The resistivity times λ is 15.2 × 10⁻¹⁶ Ω m² at 4° from [10−1], 15.3 along b and 17.5 at 25° from the normal to the ab plane, with a harmonic mean of 15.9.", "The mean plasma frequency is 3.50 eV for the majority spin and 2.04 eV for the minority spin, which add in squares. In these sums the two spins have 0.14 and 0.36 states per eV and atom, with root-mean-square velocities of 7.05 and 2.57 × 10⁵ m/s. With one relaxation time, the current's spin polarisation is 49%, in favour of the majority spin."]}, "run_times": {"this_property": ["r²SCAN single point with band energies, 17 runs (11 atoms, 576 k-points, spin-polarised): from 28 s (bands at 192 k-points) to 2.0 min (bands at 342 k-points) on 16 vCPUs, summing to 15 min.", "BoltzTraP2, band interpolation and Boltzmann transport, 4 runs (11 atoms, 13 bands): from 13 s (128 irreducible k-points) to 49 s (2,740 irreducible k-points) on 4 vCPUs (Intel Xeon), summing to 98 s.", "Together these used 4.2 vCPU-hours."]}}